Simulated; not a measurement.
{"formula": "Ru2Ge3", "space_group": "P-4c2", "property": "infrared spectrum", "method": {"name": "r²SCAN, from the harmonic vibrations at Γ and the Born charges", "program": "dft", "known_error": "In our tests of r²SCAN on 200 measured infrared and Raman lines of 41 crystals, half of the frequencies were within 1.6% and nine in ten within 7%, soft ones worst, but no intensity was compared with a measurement."}, "notes": ["By symmetry, the optical modes are 5A1 + 6B1, seen in Raman spectra alone; 7B2 + 16E, seen in both Raman and infrared spectra; and 7A2, seen in neither.", "Only a few kinds of bond are examined in naming a mode's motion, so it may also stretch others.", "The lines are at their harmonic, transverse frequencies, and a negative one is imaginary. Stability away from Γ wasn't calculated. Intensities are areas, averaged over directions and for a mole of the formula as it's written. A relative one has the largest as 100, and is null where symmetry forbids the line. Brackets give the direction of the field that is absorbed. Only the main shares of the kinetic energy are given.", "The remaining notes are on the crystal's structure and ground state.", "A real form can lie above another if it is made at high pressure or temperature. DFT can also misrank two forms, as r²SCAN puts rutile above anatase, and hcp Co above bcc.", "In an intermetallic compound, boride, carbide or silicide of a transition metal, the gap in r²SCAN can be too wide as well as too narrow."], "caution": "Some of these results are doubtful; see the notes after them.", "structure": {"cell": {"a": 5.736, "c": 9.278}, "sites": [["Ru", "2a", 0, 0, 0.25], ["Ru", "2d", 0.5, 0.5, 0], ["Ru", "4i", 0, 0.5, 0.1233], ["Ge", "4e", 0.3265, 0.3265, 0.25], ["Ge", "8j", 0.1517, 0.2823, 0.9143]], "relaxed_in": "r²SCAN", "starting_structure": "a calculated one from the Materials Project"}, "values": {"infrared_active_lines": 23, "strongest_line_cm-1": 313, "its_intensity_km_per_mol": 687, "total_intensity_km_per_mol": 4485, "highest_polar_longitudinal_frequency_cm-1": 351, "lines": [{"frequency_cm-1": -17, "symmetry": "B2 (∥ c)", "relative_intensity": 81, "raman_active": true, "kinetic_energy": "Ge 78%, Ru 22%"}, {"frequency_cm-1": 52, "symmetry": "E (⊥ c)", "relative_intensity": 4, "raman_active": true, "kinetic_energy": "Ge 96%"}, {"frequency_cm-1": 76, "symmetry": "E (⊥ c)", "relative_intensity": 70, "raman_active": true, "kinetic_energy": "Ge 84%, Ru 16%"}, {"frequency_cm-1": 89, "symmetry": "B1", "relative_intensity": null, "raman_active": true, "kinetic_energy": "Ge 90%"}, {"frequency_cm-1": 96, "symmetry": "A2", "relative_intensity": null, "raman_active": false, "kinetic_energy": "Ge 71%, Ru 29%"}, {"frequency_cm-1": 118, "symmetry": "E (⊥ c)", "relative_intensity": 3, "raman_active": true, "kinetic_energy": "Ge 72%, Ru 28%"}, {"frequency_cm-1": 127, "symmetry": "E (⊥ c)", "relative_intensity": 7, "raman_active": true, "kinetic_energy": "Ge 62%, Ru 38%"}, {"frequency_cm-1": 128, "symmetry": "A1", "relative_intensity": null, "raman_active": true, "kinetic_energy": "Ge 98%"}, {"frequency_cm-1": 137, "symmetry": "E (⊥ c)", "relative_intensity": 22, "raman_active": true, "kinetic_energy": "Ru 58%, Ge 42%"}, {"frequency_cm-1": 141, "symmetry": "A2", "relative_intensity": null, "raman_active": false, "kinetic_energy": "Ge 82%, Ru 18%"}, {"frequency_cm-1": 149, "symmetry": "B2 (∥ c)", "relative_intensity": 0, "raman_active": true, "kinetic_energy": "Ge 59%, Ru 41%"}, {"frequency_cm-1": 151, "symmetry": "A1", "relative_intensity": null, "raman_active": true, "kinetic_energy": "Ge 55%, Ru 45%"}, {"frequency_cm-1": 153, "symmetry": "E (⊥ c)", "relative_intensity": 6, "raman_active": true, "kinetic_energy": "Ge 68%, Ru 32%"}, {"frequency_cm-1": 166, "symmetry": "B1", "relative_intensity": null, "raman_active": true, "kinetic_energy": "Ru 57%, Ge 43%", "motion": "stretches Ru–Ge"}, {"frequency_cm-1": 169, "symmetry": "E (⊥ c)", "relative_intensity": 39, "raman_active": true, "kinetic_energy": "Ru 77%, Ge 23%", "motion": "stretches Ru–Ge"}, {"frequency_cm-1": 171, "symmetry": "B2 (∥ c)", "relative_intensity": 9, "raman_active": true, "kinetic_energy": "Ge 51%, Ru 49%", "motion": "stretches Ru–Ge"}, {"frequency_cm-1": 173, "symmetry": "A2", "relative_intensity": null, "raman_active": false, "kinetic_energy": "Ge 90%"}, {"frequency_cm-1": 178, "symmetry": "B1", "relative_intensity": null, "raman_active": true, "kinetic_energy": "Ru 64%, Ge 36%"}, {"frequency_cm-1": 179, "symmetry": "E (⊥ c)", "relative_intensity": 8, "raman_active": true, "kinetic_energy": "Ge 56%, Ru 44%"}, {"frequency_cm-1": 181, "symmetry": "B2 (∥ c)", "relative_intensity": 2, "raman_active": true, "kinetic_energy": "Ru 54%, Ge 46%"}, {"frequency_cm-1": 182, "symmetry": "E (⊥ c)", "relative_intensity": 8, "raman_active": true, "kinetic_energy": "Ge 70%, Ru 30%"}, {"frequency_cm-1": 188, "symmetry": "A1", "relative_intensity": null, "raman_active": true, "kinetic_energy": "Ge 57%, Ru 43%"}, {"frequency_cm-1": 195, "symmetry": "A2", "relative_intensity": null, "raman_active": false, "kinetic_energy": "Ru 55%, Ge 45%"}, {"frequency_cm-1": 199, "symmetry": "B1", "relative_intensity": null, "raman_active": true, "kinetic_energy": "Ge 59%, Ru 41%"}, {"frequency_cm-1": 209, "symmetry": "A2", "relative_intensity": null, "raman_active": false, "kinetic_energy": "Ge 71%, Ru 29%"}, {"frequency_cm-1": 210, "symmetry": "E (⊥ c)", "relative_intensity": 2, "raman_active": true, "kinetic_energy": "Ru 59%, Ge 41%"}, {"frequency_cm-1": 220, "symmetry": "B1", "relative_intensity": null, "raman_active": true, "kinetic_energy": "Ge 90%", "motion": "stretches Ru–Ge"}, {"frequency_cm-1": 226, "symmetry": "A1", "relative_intensity": null, "raman_active": true, "kinetic_energy": "Ge 96%"}, {"frequency_cm-1": 236, "symmetry": "B2 (∥ c)", "relative_intensity": 2, "raman_active": true, "kinetic_energy": "Ge 57%, Ru 43%", "motion": "stretches Ru–Ge"}, {"frequency_cm-1": 237, "symmetry": "E (⊥ c)", "relative_intensity": 35, "raman_active": true, "kinetic_energy": "Ru 70%, Ge 30%", "motion": "stretches Ru–Ge"}, {"frequency_cm-1": 245, "symmetry": "E (⊥ c)", "relative_intensity": 69, "raman_active": true, "kinetic_energy": "Ru 79%, Ge 21%", "motion": "stretches Ru–Ge"}, {"frequency_cm-1": 256, "symmetry": "E (⊥ c)", "relative_intensity": 17, "raman_active": true, "kinetic_energy": "Ru 94%"}, {"frequency_cm-1": 279, "symmetry": "E (⊥ c)", "relative_intensity": 0, "raman_active": true, "kinetic_energy": "Ge 70%, Ru 30%", "motion": "stretches Ru–Ge"}, {"frequency_cm-1": 285, "symmetry": "B2 (∥ c)", "relative_intensity": 81, "raman_active": true, "kinetic_energy": "Ge 84%, Ru 16%", "motion": "stretches Ru–Ge"}, {"frequency_cm-1": 286, "symmetry": "A2", "relative_intensity": null, "raman_active": false, "kinetic_energy": "Ge 72%, Ru 28%", "motion": "stretches Ru–Ge"}, {"frequency_cm-1": 303, "symmetry": "A1", "relative_intensity": null, "raman_active": true, "kinetic_energy": "Ge 94%", "motion": "stretches Ru–Ge"}, {"frequency_cm-1": 310, "symmetry": "B2 (∥ c)", "relative_intensity": 74, "raman_active": true, "kinetic_energy": "Ge 74%, Ru 26%", "motion": "stretches Ru–Ge"}, {"frequency_cm-1": 313, "symmetry": "E (⊥ c)", "relative_intensity": 100, "raman_active": true, "kinetic_energy": "Ge 55%, Ru 45%", "motion": "stretches Ru–Ge"}, {"frequency_cm-1": 316, "symmetry": "A2", "relative_intensity": null, "raman_active": false, "kinetic_energy": "Ge 69%, Ru 31%", "motion": "stretches Ru–Ge"}, {"frequency_cm-1": 322, "symmetry": "E (⊥ c)", "relative_intensity": 15, "raman_active": true, "kinetic_energy": "Ru 50%, Ge 50%", "motion": "stretches Ru–Ge"}, {"frequency_cm-1": 323, "symmetry": "B1", "relative_intensity": null, "raman_active": true, "kinetic_energy": "Ge 82%, Ru 18%", "motion": "stretches Ru–Ge"}]}, "ground_state": {"method": "r²SCAN", "program": "dft", "energy_above_hull_meV_per_atom": 6, "magnetic_order": "none"}, "notes_on_the_results": {"notes": ["The second strongest line, at 285 cm⁻¹, is 81% as strong as the strongest, so a small error could make them change places.", "The Born charges, as means over directions and each element's atoms, are −6.30 for Ru and 4.20 for Ge. A line's dipole needn't follow from the mean Born charges, since their principal values run from −7.52 to −5.03 for Ru and from 3.33 to 4.93 for Ge.", "The lowest vibration at Γ, at 17i cm⁻¹, is too near zero to tell whether the crystal would distort.", "The remaining notes are on the crystal's structure and ground state.", "The crystal lies 6 meV per atom above another structure of this formula, one from the Materials Project in space group Pbcn."]}, "run_times": {"this_property": ["r²SCAN DFPT Γ-point phonons, permittivity and Born charges with their ground state (20 atoms, 128 k-points, further k-points of its own for the field's response): 5.1 min on 16 vCPUs (AMD EPYC).", "r²SCAN DFPT Γ-point phonons with their ground state (20 atoms, 512 k-points): 8.9 min on 16 vCPUs (AMD EPYC).", "Together these used 3.7 vCPU-hours."]}}